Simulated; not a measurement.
{"formula": "SrBiO2Br", "space_group": "Cmcm", "property": "point defect", "of": {"defect": "Sn on Bi's site"}, "method": {"name": "r²SCAN supercell at one k-point, searched from several starting structures in PBEsol, relaxed in VASP, given its energies by single points in our DFT code, corrected for its size, and set against HSE06's band edges", "program": "VASP 6.6.1 for the supercells' structures, with our DFT code for their energies, our DFT code for the band edges and the permittivity, and pydefect 0.10.1 for the correction", "known_error": "Twenty donors' levels were 0.15 eV from measured ones on average, but the seven deeper than 0.1 eV were 0.4 off and the worst 1.4; formation energies were 0.5 eV off for Schottky and Frenkel pairs, nearly all in halides, and a like calculation of neutral oxygen vacancies was 0.8 eV off. All those tests but the oxygen vacancies' had VASP's energies for the supercells, and not our DFT code's. The cells weren't relaxed again in our DFT code, which would usually change the energies only slightly. A capture's relaxation and emission peak are more sensitive to that."}, "notes": ["Charges from +1 to −1 were calculated, in a supercell of 60 atoms whose images lie 11.3 Å apart. There, at one mean-value k-point, away from Γ, VASP relaxed nine defect structures with PBEsol, and then, with r²SCAN, the best at each charge that the defect held. A relaxation stops, often at its first step in the second functional, once it is predicted to gain under 4 meV more in the first or 8 meV in the second, and that gain is counted. One that runs out of steps may have up to 50 meV left. The size correction (after Kumagai and Oba) uses a static permittivity of 9.1 to 16.6 by axis.", "Only the nearest neighbours are listed, so longer bonds may be left out. In such a compound of Bi, HSE06's gap may be too wide as well as too narrow, and the levels' depths err with it. The edges' error also passes into the formation energies of charged states, and of those with a shallow or localised carrier.", "The remaining notes are on the crystal's structure and ground state.", "With spin–orbit coupling a gap in r²SCAN is usually too narrow, so it needn't be nearer the real one than the gap without."], "structure": {"cell": {"a": 5.8, "b": 12.925, "c": 5.674}, "sites": [["Sr", "4c", 0, 0.1029, 0.25], ["Bi", "4c", 0, 0.4217, 0.25], ["O", "8e", 0.268, 0, 0], ["Br", "4c", 0, 0.7555, 0.25]], "relaxed_in": "r²SCAN", "starting_structure": "a measured one from the Crystallography Open Database"}, "values": {"host_band_gap_eV": 4.25, "stable_charges": [1, 0, -1], "transition_levels": [{"charges": "+1/0", "above_valence_band_eV": 1.52, "below_conduction_band_eV": 2.73}, {"charges": "0/-1", "above_valence_band_eV": 2.09, "below_conduction_band_eV": 2.16}], "formation_energy_with_fermi_level_at_valence_band_top_eV": {"+1": -0.54, "0": 0.98, "-1": 3.08}, "formation_energy_with_fermi_level_in_mid_gap_eV": 0.95, "growth_for_these_energies": {"favours_the_defect": "most", "chemical_potentials_from_elements_at_0_K_eV": {"Sn": -0.71, "Bi": 0.0}, "in_equilibrium_with": ["elemental Bi", "solid SrBr₂ from the Materials Project", "solid SnO₂ from the Materials Project", "solid SrSnO₃ from the Materials Project"]}, "unpaired_electrons": {"+1": 0, "0": 1, "-1": 0}, "capture_of_a_carrier": {"charge_before": 0, "captures": "electron", "zero_phonon_line_eV": 2.16, "relaxation_energy_eV": null, "mean_phonon_energy_meV": null, "huang_rhys_factor": null, "classical_barrier_to_nonradiative_capture_eV": null, "emission_peak_if_radiative_eV": null, "emission_width_at_300_K_eV": null}}, "ground_state": {"method": "r²SCAN", "program": "our DFT code", "energy_above_hull_meV_per_atom": 0, "magnetic_order": "none"}, "notes_on_the_results": {"notes": ["Aligned by the mean electrostatic potential, HSE06's valence-band top lies 0.45 eV below r²SCAN's, and its conduction-band bottom 0.17 eV above r²SCAN's, whose gap is 3.63 eV with the supercell's settings. These values leave out spin–orbit coupling, which narrows the ground state's gap by 0.23 eV. Unless it is said below, a deep level stays put while those edges move, so its depth changes by that edge's shift.", "The formation energies and levels are from single points in our DFT code with r²SCAN, at the same k-point, on the structures that VASP relaxed: the perfect cell's and the defect's at charges of +1, 0 and −1. The elements' energies are our DFT code's too, as the chemical potentials are. The structures, the spins, the orbitals that decide which states count and the relaxation that follows a capture are VASP's. So are r²SCAN's own gap and band edges above, and the energy by which the perfect crystal traps a carrier, which therefore compares only roughly with the energies here.", "At a charge of −1, it has 4 O at 2.22 Å, where Bi had 4 O at 2.20 Å. At a charge of 0, with one unpaired electron and 47% of the atoms' spin on one Sn, it has 4 O at 2.09 Å, where Bi had 4 O at 2.20 Å. At a charge of +1, it has 4 O at 1.99 Å, where Bi had 4 O at 2.20 Å, and lies 0.9 Å off the site.", "At a charge of 0 the defect can capture an electron from the conduction-band bottom, which frees 2.16 eV. The energy that the atoms then give to phonons is too sensitive to the small forces that were left on the initial structure, so it isn't given, and nor is what follows from it. Any error in HSE06's gap passes into these energies. The electron is taken from its band's edge, though by this method it first traps itself in this crystal, by 0.17 eV, which would lower the zero-phonon line by as much.", "Br₂ and O₂ are taken as no richer than at 1000 K and 1 bar, and all else is at 0 K. With the Fermi level less than 0.54 eV above the valence-band top, or less than 1.18 eV below the conduction-band bottom, its energy is below zero, so it would form until it had pushed the Fermi level back.", "The remaining notes are on the crystal's structure and ground state.", "Without spin–orbit coupling, a wide gap in r²SCAN of an oxide of Bi is typically within about 10% of the measured edge of absorption."]}, "run_times": {"this_property": ["Our DFT code, r²SCAN single point, 5 runs: from 7 s (10 atoms, 48 k-points) to 60 s (60 atoms, 1 k-point, charged cell) on 4 vCPUs, summing to 3.5 min.", "Our DFT code, HSE06 single point with band energies (10 atoms, 36 k-points, bands at 2 k-points): 43 s on 16 vCPUs (Intel Xeon).", "Our DFT code, r²SCAN single point with band energies (10 atoms, 90 k-points, bands at 4 k-points): 9 s on 4 vCPUs (Intel Xeon).", "Our DFT code, r²SCAN DFPT Γ-point phonons, permittivity and Born charges with their ground state (10 atoms, 48 k-points, further k-points of its own for the field's response): 22 s on 16 vCPUs (AMD EPYC).", "pydefect, finite-size charge corrections, 10 runs: 2 to 3 s each on 4 vCPUs, summing to 21 s.", "Its runs, timed or not, include those on the perfect crystal, and any on an element, but not those behind its hull of competing phases."]}}